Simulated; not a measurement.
{"formula": "GaAl2As3", "space_group": "Cc", "property": "point defect", "of": {"defect": "interstitial H"}, "method": {"name": "DD-RSH-CAM supercell at one k-point, with the atoms held where r²SCAN left them after a search in PBEsol, and corrected for its size", "program": "VASP 6.6.1, with our DFT code for the band gap and the permittivities, and pydefect 0.10.1 for the correction", "known_error": "Hydrogen's levels were 0.13 eV from measured ones on average in eight semiconductors."}, "notes": ["Charges from +1 to −1 were calculated, in a supercell of 48 atoms whose images lie 10.6 Å apart. There, at one mean-value k-point, away from Γ, VASP relaxed eleven defect structures with PBEsol, and then, with r²SCAN, the best at each charge that the defect held. A relaxation stops, often at its first step in the second functional, once it is predicted to gain under 4 meV more in the first or 8 meV in the second, and that gain is counted. One that runs out of steps may have up to 50 meV left. The size correction (after Kumagai and Oba) uses a static permittivity of 11.2.", "Only its likeliest places were calculated, so a lower one may have been missed. Only the nearest neighbours are listed, so longer bonds may be left out.", "The remaining notes are on the crystal's structure and ground state.", "The gap in r²SCAN is typically 20 to 30% too narrow, by our tests."], "values": {"host_band_gap_eV": 2.16, "stable_charges": [1, -1], "transition_levels": [{"charges": "+1/-1", "above_valence_band_eV": 1.07, "below_conduction_band_eV": 1.09}]}, "structure": {"cell": {"a": 6.948, "b": 12.043, "c": 6.948, "beta": 109.41}, "sites": [["Ga", "4a", 0, 0.0831, 0], ["Al", "4a", 0.0001, 0.2499, 0.4999], ["Al", "4a", 0.4993, 0.0834, 0.4999], ["As", "4a", 0.3745, 0.4166, 0.1248], ["As", "4a", 0.3749, 0.2501, 0.6251], ["As", "4a", 0.3752, 0.0834, 0.125]], "relaxed_in": "r²SCAN", "starting_structure": "a calculated one from the Alexandria database"}, "ground_state": {"method": "r²SCAN", "program": "our DFT code", "energy_above_hull_meV_per_atom": 3, "magnetic_order": "none"}, "notes_on_the_results": {"notes": ["VASP then ran DD-RSH-CAM on three of the defect's structures and on the perfect cell, with the atoms held. Those are the states that were stable in r²SCAN or might become so, and the hybrid hasn't tested any other charge. The valence-band top is the perfect cell's highest level, moved by r²SCAN's step from its k-point to the true top, and the gap of 2.2 eV is DD-RSH-CAM's by our DFT code. DD-RSH-CAM's share of exact exchange falls from 100% at short range to 11% at long range, which is the inverse of the crystal's electronic permittivity, and is half way between at 0.4 Å.", "As the Fermi level rises through the gap, the defect's charge goes from +1 to −1. (+1/−1) lies 1.07 eV above the valence-band top and 1.09 eV below the conduction-band bottom. It takes more than one electron at once (negative U), and there the charge 0 lies 0.68 eV higher.", "Counting from the valence-band top, the study from r²SCAN's energies, in HSE06's gap of 2.1 eV, has (+1/−1) at 0.91 eV. That puts (+1/−1) 1.17 eV below HSE06's conduction-band bottom.", "At a charge of +1, it has 1 As at 1.51 Å and 1 Al at 1.82 Å. At a charge of −1, it has 1 Al at 1.78 Å."]}, "run_times": {"this_property": ["Our DFT code, r²SCAN DFPT permittivity and Born charges with their ground state (12 atoms, 4×4×4 k-mesh, 6×6×6 k-mesh for the density and further k-points of its own for the field's response): 7 s on one H100 GPU.", "Our DFT code, RPA@r²SCAN dielectric matrix at one q-point with its ground state (12 atoms, 3 k-points, 1,144 empty bands, 150 eV screening cutoff): 32 s on 16 vCPUs (Intel Xeon).", "Our DFT code, DD-RSH-CAM single point (12 atoms, 36 k-points): 65 s on 16 vCPUs (Intel Xeon 6975P-C).", "Our DFT code, DD-RSH-CAM's screened stand-in single point with band energies (12 atoms, 36 k-points, bands at 1 k-point): 59 s on 16 vCPUs (AMD EPYC).", "Our DFT code, r²SCAN single point (12 atoms, 36 k-points): 12 s on 4 vCPUs (AMD EPYC).", "Our DFT code, HSE06 single point with band energies (12 atoms, 36 k-points, bands at 1 k-point): 69 s on 16 vCPUs (AMD EPYC).", "Our DFT code, r²SCAN single point with band energies (12 atoms, 80 k-points, bands at 4 k-points): 15 s on 4 vCPUs (AMD EPYC).", "Our DFT code, r²SCAN DFPT Γ-point phonons, permittivity and Born charges with their ground state (12 atoms, 4×4×4 k-mesh, 6×6×6 k-mesh for the density and further k-points of its own for the field's response): 83 s on 16 vCPUs (AMD EPYC).", "pydefect, finite-size charge corrections, 13 runs: 2 to 3 s each on 4 vCPUs, summing to 29 s.", "Its runs, timed or not, include those on the perfect crystal, and the semilocal search for the defect's structures."]}}